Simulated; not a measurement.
{"formula": "MgFeAlCr3O8", "space_group": "P1", "property": "electric field gradients and quadrupole couplings", "method": {"name": "r²SCAN+U (U = 2.5 eV on Fe and 1 eV on Cr)", "program": "dft", "known_error": "In our tests on 74 crystals, none a known magnet or with a U, 83 quadrupole couplings lay typically 10% from the measured ones, but small ones can be far off, and in four salts with nearly degenerate d orbitals Fe's Mössbauer splittings were mostly 1.6 to 3 times too large."}, "notes": ["The gradients are for atoms at rest. Vzz is the tensor's principal value of largest size. A coupling is the size of eQVzz/h, for the isotope's tabulated quadrupole moment Q (Stone, IAEA, INDC(NDS)-0833, 2021). A site's number counts its element's sites in the structure's order.", "The gradients are those of the magnetic state, whose order, uneven filling of the orbitals or slight distortion can give a site a gradient or an asymmetry that the structure's symmetry forbids. Where it makes a site's atoms differ, the largest is given. An NQR line leaves out the hyperfine field of that order, which would split it.", "The remaining notes are on the crystal's structure and ground state.", "In our tests on oxides, the gap in r²SCAN with a U missed measured ones by 0.5 eV on average, and was about as often too wide as too narrow.", "r²SCAN+U can choose the wrong magnetic order, or give one to a crystal that really has none.", "With a U, an order of the d orbitals can distort a crystal far more than it really does."], "caution": "Some of these results are doubtful; see the notes after them.", "structure": {"cell": {"a": 5.839, "b": 5.862, "c": 5.866, "alpha": 60.04, "beta": 60.52, "gamma": 89.72}, "sites": [["Mg", "1a", 0, 0, 0], ["Fe", "1a", 0.2434, 0.7534, 0.499], ["Al", "1a", 0.6239, 0.3755, 0.2494], ["Cr", "1a", 0.1236, 0.3758, 0.2487], ["Cr", "1a", 0.6241, 0.8767, 0.7475], ["Cr", "1a", 0.6258, 0.374, 0.746], ["O", "1a", 0.3842, 0.611, 0.777], ["O", "1a", 0.3951, 0.611, 0.2221], ["O", "1a", 0.3972, 0.1678, 0.2205], ["O", "1a", 0.4101, 0.1461, 0.7083], ["O", "1a", 0.8322, 0.603, 0.7901], ["O", "1a", 0.8539, 0.5895, 0.2683], ["O", "1a", 0.8551, 0.1419, 0.2699], ["O", "1a", 0.868, 0.1361, 0.7221]], "relaxed_in": "r²SCAN+U (U = 2.5 eV on Fe and 1 eV on Cr)", "starting_structure": "a calculated one from the Materials Project"}, "values": {"sites": {"Mg": {"Vzz_1e21_V_per_m2": 0.33, "asymmetry": 0.7, "isotope": "25Mg", "quadrupole_coupling_size_MHz": 1.61, "highest_NQR_line_MHz": 0.448}, "Fe": {"Vzz_1e21_V_per_m2": 19.6, "asymmetry": 0.09}, "Al": {"Vzz_1e21_V_per_m2": -0.56, "asymmetry": 0.42, "Vzz_axis": "at 45° to its shortest bond (to O)", "isotope": "27Al", "quadrupole_coupling_size_MHz": 2.0, "highest_NQR_line_MHz": 0.58}, "Cr1": {"Vzz_1e21_V_per_m2": -1.6, "asymmetry": 0.44, "isotope": "53Cr", "quadrupole_coupling_size_MHz": 5.81, "highest_NQR_line_MHz": 3.0}, "Cr2": {"Vzz_1e21_V_per_m2": -1.61, "asymmetry": 0.71, "isotope": "53Cr", "quadrupole_coupling_size_MHz": 5.85, "highest_NQR_line_MHz": 3.17}, "Cr3": {"Vzz_1e21_V_per_m2": -1.43, "asymmetry": 0.98, "isotope": "53Cr", "quadrupole_coupling_size_MHz": 5.18, "highest_NQR_line_MHz": 2.97}, "O1": {"Vzz_1e21_V_per_m2": -0.47, "asymmetry": 0.99, "isotope": "17O", "quadrupole_coupling_size_MHz": 0.293, "highest_NQR_line_MHz": 0.078}, "O2": {"Vzz_1e21_V_per_m2": -1.13, "asymmetry": 0.14, "isotope": "17O", "quadrupole_coupling_size_MHz": 0.702, "highest_NQR_line_MHz": 0.21}, "O3": {"Vzz_1e21_V_per_m2": -1.03, "asymmetry": 0.21, "isotope": "17O", "quadrupole_coupling_size_MHz": 0.636, "highest_NQR_line_MHz": 0.189}, "O4": {"Vzz_1e21_V_per_m2": -1.17, "asymmetry": 0.34, "isotope": "17O", "quadrupole_coupling_size_MHz": 0.725, "highest_NQR_line_MHz": 0.213}, "O5": {"Vzz_1e21_V_per_m2": 0.87, "asymmetry": 0.71, "isotope": "17O", "quadrupole_coupling_size_MHz": 0.536, "highest_NQR_line_MHz": 0.149}, "O6": {"Vzz_1e21_V_per_m2": -1.19, "asymmetry": 0.57, "isotope": "17O", "quadrupole_coupling_size_MHz": 0.739, "highest_NQR_line_MHz": 0.21}, "O7": {"Vzz_1e21_V_per_m2": -1.28, "asymmetry": 0.54, "isotope": "17O", "quadrupole_coupling_size_MHz": 0.795, "highest_NQR_line_MHz": 0.227}, "O8": {"Vzz_1e21_V_per_m2": -1.15, "asymmetry": 0.19, "isotope": "17O", "quadrupole_coupling_size_MHz": 0.711, "highest_NQR_line_MHz": 0.212}}}, "ground_state": {"method": "r²SCAN+U", "program": "dft", "energy_above_hull_meV_per_atom": 4, "magnetic_order": "antiferromagnetic"}, "notes_on_the_results": {"notes": ["By Löwdin's projections, Al's p orbital along the axis of Vzz holds 0.47 electrons, and the two across it 0.45 each on average. These counts move charge from anions to cations, so they compare only between sites with like neighbours, and to about 0.03 electron. In our tests an imbalance of under 0.2 electron followed the gradient poorly.", "Where the asymmetry is near 1, Vzz's sign and axis say little.", "The remaining notes are on the crystal's structure and ground state.", "The crystal's structure is within 0.1 Å of space group R3m.", "The crystal's relaxation began in space group R3m with 14 atoms in the primitive cell, and didn't keep that symmetry.", "In rougher runs, whose k-points may differ, another magnetic order lies only 1.9 meV per Fe or Cr atom above the one that is given, and has a gap in r²SCAN+U that is about 0.3 eV narrower.", "The electrons with a U may settle in several states, and this is the lowest that a search found in this cell."]}, "run_times": {"this_property": ["r²SCAN+U single point with electric field gradients (28 atoms, 168 k-points, spin-polarised): 2.7 min on 16 vCPUs (AMD EPYC).", "r²SCAN+U single point (28 atoms, 168 k-points, spin-polarised): 3.2 min on 16 vCPUs (AMD EPYC).", "Together these used 94 vCPU-minutes."]}}